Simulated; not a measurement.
{"formula": "TiFe2P2", "space_group": "P-3m1", "property": "band gap", "method": {"name": "HSE06, without phonons or spin–orbit coupling", "program": "dft", "known_error": "In our tests HSE06 closed several narrow gaps, of up to 0.3 eV, and an optical one of 0.75 eV. A zero can also be false where the real crystal has a lower symmetry."}, "notes": ["The run keeps the crystal's symmetry, so it could miss a gap that needs orbitals or charges to order.", "The remaining notes are on the crystal's structure and ground state.", "r²SCAN puts the magnetic metals Cr, Fe and Co too low in energy beside many of their compounds, so one that has been made can seem unstable, most of all where that element is among its competing phases.", "r²SCAN can give a metal moments that are too large, or that the real one lacks, and can choose the wrong order."], "caution": "The crystal's structure or ground state is in some doubt; see the notes after the results.", "values": {"band_gap_eV": 0.0}, "structure": {"cell": {"a": 3.704, "c": 5.725}, "sites": [["Ti", "1a", 0, 0, 0], ["Fe", "2d", "1/3", "2/3", 0.3478], ["P", "2d", "1/3", "2/3", 0.7448]], "relaxed_in": "r²SCAN", "starting_structure": "a guess, made by putting other elements into a known structure and scaling its cell"}, "ground_state": {"method": "r²SCAN", "program": "dft", "energy_above_hull_meV_per_atom": 139, "band_gap_eV": 0.0, "magnetic_order": "antiferromagnetic"}, "notes_on_the_results": {"notes": ["The remaining notes are on the crystal's structure and ground state.", "In its magnetic order, a distortion strains the crystal by up to 0.3%, which is averaged out in the structure that is given."]}, "run_times": {"this_property": ["HSE06 single point with band energies (10 atoms, 120 k-points, bands at 12 k-points, spin-polarised): 70 s on 16 vCPUs (AMD EPYC).", "HSE06 single point (10 atoms, 120 k-points, spin-polarised): 52 s on 16 vCPUs (AMD EPYC).", "Together these used 33 vCPU-minutes."]}}